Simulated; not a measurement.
{"formula": "LaEuCoH6", "space_group": "F-43m", "property": "magnetic ground state among collinear orders", "method": {"name": "r²SCAN", "program": "dft", "known_error": "On metals of V to Ni other than oxides and halides in our tests, it told rightly whether a magnet has a net moment or is an antiferromagnet in 82 of 96, made strong magnets' net moments 14% too large on average, and gave moments to 13 of 22 that have no magnetic order. Its competing phases and elements may have used any of our builds. Put on one zero, their energies agreed within 0.13 meV per atom in nine of ten, but about one magnetic run in fifty ended in another state."}, "notes": ["The moments are spins alone, and a site's is that within a sphere whose radius is about 0.4 of its atom's shortest bond.", "r²SCAN can make the volume of a compound of divalent Eu 5% too small.", "r²SCAN can give a metal moments that are too large, or that the real one lacks, and can choose the wrong order.", "r²SCAN puts the magnetic metals Cr, Fe and Co too low in energy beside many of their compounds, so this crystal's energy above the hull may be too high."], "caution": "Some of these results are doubtful; see the notes after them.", "structure": {"cell": {"a": 7.292}, "sites": [["La", "4a", 0, 0, 0], ["Eu", "4b", 0.5, 0.5, 0.5], ["Co", "4c", 0.25, 0.25, 0.25], ["H", "24g", 0.0181, 0.25, 0.25]], "relaxed_in": "r²SCAN", "starting_structure": "a calculated one, made by putting other elements into a structure from the Materials Project or the Crystallography Open Database and relaxing it with the learned potential PET-OMat"}, "values": {"magnetic_order": "ferromagnetic", "kind_of_order_is_decided_in_this_method": true, "net_moment_μB_per_formula_unit": 9.0, "magnetisation_T": 1.08, "site_moments_μB": {"La": 0.12, "Eu": 6.73, "Co": 1.29}, "list_of_orders": [{"order": "parallel spins", "energy_meV_per_magnetic_atom": 0}, {"order": "spins opposed in half of the Co–Co pairs at 5.16 Å, all at 7.29 Å and half of the Eu–Eu pairs at 5.16 Å", "energy_meV_per_magnetic_atom": 9.4}, {"order": "spins opposed in half of the Co–Co pairs at 5.16 Å, 2/3 at 7.29 Å and half of the Eu–Eu pairs at 5.16 Å", "energy_meV_per_magnetic_atom": 10.3}, {"order": "Co opposed to Eu", "energy_meV_per_magnetic_atom": 76}]}, "ground_state": {"method": "r²SCAN", "program": "dft", "energy_above_hull_meV_per_atom": 7}, "notes_on_the_results": {"notes": ["By their coarse meshes of k-points, the list's energies can be several meV off.", "This is the lowest state found from seven collinear starts. The list's distances and energies, per Eu or Co atom, are from rougher runs with fewer k-points, on the structure relaxed from parallel spins. With the two compared states relaxed and with the full k-points, the best other state lies 9.0 meV per Eu or Co atom higher. The list leaves out further states, from +15.8 up.", "It is a half-metal, with its gap in the minority spin. r²SCAN puts europium's filled 4f states too high, which often closes a gap, and then makes its magnetic order and spin polarisation unreliable. In that functional the crystal's electrons nearly fill whole bands, so the real one may well be a semiconductor."]}}